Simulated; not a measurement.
{"film": "organosilicate glass (SiCOH) with one methyl group to each Si", "guest": "Cd", "method": "Plane-wave PAW DFT in our DFT code, at Γ, in fixed periodic cells with one added atom of the guest. Many starts were proposed by a learned potential, and r²SCAN found every structure here, with a cutoff of 330 eV, coarse grids and a held total spin. Energies are single points at those structures, with a free spin and the program's search for lower electronic states, in r²SCAN, r²SCAN+rVV10 and PBEsol at 570 eV, and in HSE06 and DD-PBE0 at 510 eV. (The cutoffs are smooth, and the program's warnings quote their upper ends, 10% higher.) Another method may prefer another site, spin or path than r²SCAN's. DD-PBE0 is PBE0 with 1/ε∞ of exact exchange, here 0.47. A full shell with a wide gap was tested for a magnetic state only in r²SCAN. There is no spin–orbit coupling, and no thermal or zero-point term. A cell's highest filled and lowest empty Kohn–Sham levels are given where they lie at the guest, shifted for its images, which can put them outside the gap.", "cells": "The film is modelled by 5 periodic cells, with no surface, which were chosen from 12 for a low energy and a wide gap. Each was built from chosen groups, with no dangling bond, by Wooten, Winer and Weaire's bond switching on our own rough springs, at a chosen 1.3 g/cm³, so its chemistry is assumed, and a deposited film has more defects. The learned potential PET-MAD-S 1.6 then relaxed each, with or without a brief anneal, and kept whichever of 70 or more local disturbances lowered it, and r²SCAN+rVV10 relaxed it to zero stress. This record uses 3 of them.", "check_against_measurements": "We found no measured energy of solution or charge level to check these against. Ten ions' bonds in silica, two silicate glasses and As₂Se₃ were a mean of 3.7% from those in X-ray absorption, and mostly too long, which missed our mark of 3%. The measured ions have compensating charges nearby, which these lack, and six are in a glass of another composition.", "known_errors": "Cells scatter by a median 0.14 eV, and in 10 trials another seed's first search moved the stablest energy by a mean of 0.15 eV (each about 6% of a typical one), and at worst by 0.65 eV. In cells four times as large, 9 energies at charge +1 moved by a mean of 0.02 eV (about 1%), 16 at +2 by 0.10 eV (2%), and 10 at higher charges by 0.25 eV (5%), and at worst by 0.53 eV. About a tenth of charged sites have a potential that is centred away from the guest, and can be further off. VASP's r²SCAN, at the same structures, differed from 21 energies of solution by a mean of 0.04 eV (1.5%). A search twice as hard found a site over 0.1 eV lower for 16 of 81 charges, and ended that much higher for 3. Real films have rarer and deeper sites, and other defects, than a few small cells do, and their density may differ.", "film_alone": {"atoms_in_a_cell": {"Si": 22, "C": 22, "O": 33, "H": 66}, "density_g_per_cm3": 1.5, "r²SCAN_permittivity_at_Γ_as_a_median_of_three_cells": {"static": 3.07, "optical": 2.14}, "gap_at_Γ_eV": {"r²SCAN": 6.06, "r²SCAN+rVV10": 5.91, "PBEsol": 5.47, "HSE06": 6.88, "DD-PBE0": 9.55}}, "definitions": "An energy of solution is that of moving one atom from its own crystal (hcp Cd, relaxed in each semilocal method on a dense mesh), or from the vacuum, to the lowest site found in a cell. Any electrons go to or from the middle of that method's gap. A real contact sets another Fermi level, and each eV higher adds the charge × 1 eV, so a negative energy needn't mean that the metal dissolves. A charge is the whole cell's, and needn't be the guest's oxidation state. Its images are corrected by Kumagai and Oba's scheme. Charges from 0 to +2 were tried. A learned potential relaxed over 100 starts in a cell, in its voids and its bonds, and at each charge r²SCAN relaxed the lowest few and some others. The guest replaces no atom, so a slow reaction with the film could end lower. A charge has values only if r²SCAN leaves no loose electron, hole or spin in the film in at least half of the cells, though the film's own bonds may take up or give a pair of electrons. A level under 0 or over the gap lies in a band. Two of the film's atoms count as bonded up to 0.33 Å over their covalent radii's sum, unless both are Si, Ge, B or P and they share two or more N, O or C neighbours. A bond is listed as broken or made only if their distance also changes by over 0.5 Å, and a metal's contacts with metals, Si or Ge aren't listed.", "stablest_charge_at_mid-gap": {"r²SCAN": "0", "r²SCAN+rVV10": "0", "PBEsol": "0", "HSE06": "0", "DD-PBE0": "0"}, "its_mean_energy_of_solution_eV": {"from_its_crystal": {"r²SCAN": 1.04, "r²SCAN+rVV10": 1.02, "PBEsol": 1.18}, "from_the_free_atom": {"r²SCAN": -0.03, "r²SCAN+rVV10": -0.31, "PBEsol": -0.02, "HSE06": 0.23, "DD-PBE0": 0.25}}, "mean_charge_levels_over_the_valence_edge_eV": {"r²SCAN": {"+2/+1": 1.35, "+1/0": 1.75}, "r²SCAN+rVV10": {"+2/+1": 1.38, "+1/0": 1.77}, "PBEsol": {"+2/+1": 1.21, "+1/0": 1.36}, "HSE06": {"+2/+1": 1.98, "+1/0": 2.26}, "DD-PBE0": {"+2/+1": 3.67, "+1/0": 4.07}}, "methods_agree_on": {"the_stablest_charge": true, "the_sign_from_its_crystal": true, "the_sign_from_the_free_atom": false}, "by_charge": {"0": {"mean_from_its_crystal_eV": {"r²SCAN": 1.04, "r²SCAN+rVV10": 1.02, "PBEsol": 1.18}, "mean_from_the_free_atom_eV": {"r²SCAN": -0.03, "r²SCAN+rVV10": -0.31, "PBEsol": -0.02, "HSE06": 0.23, "DD-PBE0": 0.25}, "r²SCAN_lowest_sites": {"cell 1": {"from_its_crystal_eV": 1.04, "film's_bonds_changed": "none", "neighbours_Å": "none (the nearest is H at 2.83)", "guest's_Bader_charge_e": 0.12, "cell's_moment_μB": 0, "highest_filled_level": {"over_the_film's_valence_edge_eV": 2.15, "share_on_the_guest": 0.65}, "atoms_within_3.6_Å_of_the_guest_xyz": "H -1.35 1.67 1.85; H -2.74 0.48 -0.58; H -0.06 -1.95 2.18; H -1.61 -2.21 -1.32; O 2.54 -1.36 -1.37; H -1.05 1.44 -2.68; O 2.75 1.24 -1.33; H 0.61 0.67 3.23; O 3.02 1.05 1.28; H 0.59 2.08 -2.69; O 1.73 3.10 0.19"}, "cell 2": {"from_its_crystal_eV": 1.12, "film's_bonds_changed": "none", "neighbours_Å": "none (the nearest is H at 2.79)", "guest's_Bader_charge_e": 0.1, "cell's_moment_μB": 0, "highest_filled_level": {"over_the_film's_valence_edge_eV": 1.76, "share_on_the_guest": 0.68}, "atoms_within_3.6_Å_of_the_guest_xyz": "H -0.36 -1.60 -2.26; H 2.00 -1.23 1.66; H -0.95 2.82 -0.52; H 0.55 2.96 0.40; H -2.91 -0.98 -0.07; H 1.47 -2.65 -0.94; H 3.12 -0.93 -0.69; C -0.06 3.44 -0.37; O 0.14 0.72 3.42; H 2.95 1.90 0.25"}, "cell 3": {"from_its_crystal_eV": 0.97, "film's_bonds_changed": "none", "neighbours_Å": "none (the nearest is H at 2.98)", "guest's_Bader_charge_e": 0.1, "cell's_moment_μB": 0, "highest_filled_level": {"over_the_film's_valence_edge_eV": 1.53, "share_on_the_guest": 0.68}, "atoms_within_3.6_Å_of_the_guest_xyz": "H 0.31 2.67 1.28; H -2.68 -1.23 0.63; H 1.71 -2.12 1.35; H 1.91 -1.12 -2.15; H -0.34 2.42 -2.02; H -0.64 0.64 3.11; H 3.14 0.79 0.96; O -2.54 0.18 -2.29; H 0.88 -3.34 0.37"}}}, "+1": {"mean_from_its_crystal_eV": {"r²SCAN": 2.32, "r²SCAN+rVV10": 2.2, "PBEsol": 2.55}, "mean_from_the_free_atom_eV": {"r²SCAN": 1.25, "r²SCAN+rVV10": 0.87, "PBEsol": 1.35, "HSE06": 1.41, "DD-PBE0": 0.95}, "r²SCAN_lowest_sites": {"cell 1": {"from_its_crystal_eV": 2.16, "charge_correction_in_that_eV": 0.51, "film's_bonds_changed": "none", "neighbours_Å": "O 2.39, O 2.41, O 2.55", "guest's_Bader_charge_e": 0.8, "cell's_moment_μB": 1.0, "guest's_Hirshfeld_moment_μB": 0.69, "highest_filled_level": {"over_the_film's_valence_edge_eV": 0.66, "share_on_the_guest": 0.6}, "lowest_empty_level": {"over_the_film's_valence_edge_eV": 2.14, "share_on_the_guest": 0.59}, "atoms_within_3.6_Å_of_the_guest_xyz": "O 1.60 1.59 0.78; O 1.25 -0.88 -1.87; O 1.48 -1.59 1.33; O 1.41 1.65 -1.79; H -1.60 -2.10 1.45; O 0.41 -2.97 -0.62; Si 1.76 2.62 -0.52; Si 0.65 -2.98 0.99; H -0.70 1.58 2.83; Si 2.02 0.38 -2.61; H -2.63 -1.27 -1.65; H -2.80 1.65 0.99; Si 1.06 -2.52 -2.05; Si 1.71 1.76 2.44; C -0.99 -2.93 1.82"}, "cell 2": {"from_its_crystal_eV": 2.53, "charge_correction_in_that_eV": 0.52, "film's_bonds_changed": "none", "neighbours_Å": "O 2.38, O 2.49", "guest's_Bader_charge_e": 0.78, "cell's_moment_μB": 1.0, "guest's_Hirshfeld_moment_μB": 0.66, "highest_filled_level": {"over_the_film's_valence_edge_eV": 0.31, "share_on_the_guest": 0.54}, "lowest_empty_level": {"over_the_film's_valence_edge_eV": 1.59, "share_on_the_guest": 0.56}, "atoms_within_3.6_Å_of_the_guest_xyz": "O -0.49 0.64 -2.24; O 1.41 -1.00 -1.80; H -1.45 -1.96 0.58; H -2.31 -1.30 -0.86; H -0.13 2.72 0.69; H -1.58 2.03 1.48; C -1.96 -2.21 -0.36; Si 0.76 -0.13 -3.05; H -1.26 -2.74 -1.01; C -0.70 2.65 1.63; O 3.06 0.61 -0.67; H -0.07 2.18 2.39; H 2.48 -1.78 1.15; Si 2.94 -0.93 -1.14; H -2.99 1.44 -0.75; H 0.70 -3.36 1.05"}, "cell 3": {"from_its_crystal_eV": 2.27, "charge_correction_in_that_eV": 0.52, "film's_bonds_changed": "none", "neighbours_Å": "O 2.40, O 2.41, O 2.62, O 2.66", "guest's_Bader_charge_e": 0.8, "cell's_moment_μB": 1.0, "guest's_Hirshfeld_moment_μB": 0.7, "highest_filled_level": {"over_the_film's_valence_edge_eV": 0.76, "share_on_the_guest": 0.61}, "lowest_empty_level": {"over_the_film's_valence_edge_eV": 2.2, "share_on_the_guest": 0.59}, "atoms_within_3.6_Å_of_the_guest_xyz": "O -1.90 -1.25 -0.78; O 1.71 -0.62 1.59; O -0.62 -0.43 2.51; O 0.20 -2.62 -0.44; H -2.66 1.12 0.91; H -2.45 1.81 -0.70; H 0.25 -0.23 -3.11; Si 0.94 -0.20 2.99; Si -1.30 -2.76 -1.08; H 3.07 -0.40 -1.19; C -3.10 1.20 -0.08; Si -3.37 -0.47 -0.83; Si 3.06 -1.41 1.05; H 1.77 1.75 -2.57"}}}, "+2": {"mean_from_its_crystal_eV": {"r²SCAN": 3.99, "r²SCAN+rVV10": 3.78, "PBEsol": 4.07}, "mean_from_the_free_atom_eV": {"r²SCAN": 2.92, "r²SCAN+rVV10": 2.45, "PBEsol": 2.88, "HSE06": 2.87, "DD-PBE0": 2.06}, "r²SCAN_lowest_sites": {"cell 1": {"from_its_crystal_eV": 3.41, "charge_correction_in_that_eV": 2.07, "film's_bonds_changed": "none", "neighbours_Å": "O 2.26, O 2.29, O 2.36, O 2.40, O 2.40, O 2.52", "guest's_Bader_charge_e": 1.42, "cell's_moment_μB": 0, "lowest_empty_level": {"over_the_film's_valence_edge_eV": 2.35, "share_on_the_guest": 0.43}, "atoms_within_3.6_Å_of_the_guest_xyz": "O -1.55 -0.02 1.64; O -1.06 -1.24 -1.61; O 2.05 0.40 -1.11; O 0.06 1.86 -1.52; O 0.79 0.72 2.15; O 1.93 -1.55 0.47; O -2.36 0.96 -1.46; Si 3.00 -0.40 -0.02; Si -0.67 0.58 2.94; Si -2.62 -0.64 -1.53; Si 1.69 1.83 -1.88; O -0.13 -2.99 0.87; Si 1.27 -3.01 0.03; Si -1.48 2.19 -2.07; O -3.22 -1.06 -0.09; O 0.96 -2.88 -1.56; Si -2.90 -1.02 1.50; Si -0.21 -2.36 -2.55; O 3.23 0.59 1.23"}, "cell 2": {"from_its_crystal_eV": 4.45, "charge_correction_in_that_eV": 2.07, "film's_bonds_changed": "none", "neighbours_Å": "O 2.23, O 2.25, O 2.25, O 2.43", "guest's_Bader_charge_e": 1.41, "cell's_moment_μB": 0, "lowest_empty_level": {"over_the_film's_valence_edge_eV": 1.63, "share_on_the_guest": 0.45}, "atoms_within_3.6_Å_of_the_guest_xyz": "O 1.26 -1.05 1.52; O -1.37 -0.91 -1.53; O -0.13 1.81 -1.33; H -1.33 1.20 1.52; O 2.39 0.18 -0.35; C -0.91 2.18 1.24; H 0.16 2.24 1.46; Si 2.60 -1.22 0.51; O -2.84 -0.67 0.55; Si -1.27 2.71 -0.51; Si -2.57 -1.72 -0.68; O 0.34 0.10 -3.20; Si 0.66 1.65 -2.80; H 1.30 -3.06 -0.50; Si -0.94 -0.90 -3.17; O -1.81 -2.99 -0.10; Si 0.77 -1.53 3.08; C 2.31 -2.65 -0.61"}, "cell 3": {"from_its_crystal_eV": 4.11, "charge_correction_in_that_eV": 2.07, "film's_bonds_changed": "none", "neighbours_Å": "O 2.25, O 2.27, O 2.30, O 2.31, O 2.41", "guest's_Bader_charge_e": 1.42, "cell's_moment_μB": 0, "lowest_empty_level": {"over_the_film's_valence_edge_eV": 1.65, "share_on_the_guest": 0.43}, "atoms_within_3.6_Å_of_the_guest_xyz": "O -1.21 -0.19 -1.89; O 2.10 0.67 0.58; O 0.07 1.69 1.56; O 0.94 -1.39 -1.59; O -2.09 0.56 1.05; H 0.54 -1.47 2.29; H -1.14 -1.85 1.73; H -1.00 2.57 -0.70; Si -0.42 -1.49 -2.57; Si 1.71 1.71 1.83; Si -1.44 1.55 2.24; C -0.45 -1.85 2.58; Si -2.35 1.02 -2.13; C -1.52 2.60 -1.66; Si 3.51 0.53 -0.34"}}}}, "doubts": ["Some of these results are doubtful; see the notes after them."], "notes_on_the_results": {"doubts": ["No lower charge than the stablest was tried."]}, "run_times": ["the guest's starting places, by geometry alone, 3 runs: 17 to 23 s each on 4 vCPUs (AMD EPYC 9755).", "relaxations with a learned potential, and not DFT, 18 runs (144 atoms): 6 to 38 s each on one shared H100.", "relaxations at each charge, in r²SCAN at the searches' cutoff, in our DFT code, 3 runs (144 atoms): 59 to 84 s each on one H100.", "single points in r²SCAN, then r²SCAN+rVV10, then PBEsol, with the search for lower states, in our DFT code, 12 runs (143 to 144 atoms): 48 to 314 s each on 8 vCPUs (AMD EPYC, AMD EPYC 9755, Intel Xeon).", "single points in HSE06, then DD-PBE0, with the search for lower states, in our DFT code, 3 runs (143 atoms): 13 to 17 s each on one H200.", "single points in HSE06, then DD-PBE0, with the search for lower states, in our DFT code, 9 runs (144 atoms): 15 to 41 s each on one H100.", "relaxations of the film with the guest taken out, in r²SCAN at the searches' cutoff, in our DFT code, 3 runs (143 atoms): 270 to 321 s each on 4 vCPUs (AMD EPYC 9755).", "single points in r²SCAN, with the search for lower states, in our DFT code (143 atoms): 60 s on 8 vCPUs (AMD EPYC 9755).", "the free atom in r²SCAN, in our DFT code (1 atoms): 21 s on 8 vCPUs (AMD EPYC).", "the free atom in r²SCAN+rVV10, in our DFT code (1 atoms): 33 s on 8 vCPUs (AMD EPYC).", "the free atom in PBEsol, in our DFT code (1 atoms): 8 s on 8 vCPUs (AMD EPYC).", "the free atom in HSE06, in our DFT code (1 atoms): 29 s on 8 vCPUs (AMD EPYC).", "the free atom in DD-PBE0, in our DFT code (1 atoms): 39 s on 8 vCPUs (AMD EPYC).", "the guest's own crystal, relaxed in r²SCAN, in our DFT code (2 atoms): 21 s on 8 vCPUs (AMD EPYC).", "the guest's own crystal, relaxed in r²SCAN+rVV10, in our DFT code (2 atoms): 26 s on 8 vCPUs (AMD EPYC).", "the guest's own crystal, relaxed in PBEsol, in our DFT code (2 atoms): 16 s on 8 vCPUs (AMD EPYC)."]}